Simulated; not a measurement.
{"property": "hyperfine couplings of a paramagnetic defect, as ESR and ENDOR would see them", "host": "rutile SnO₂", "formula": "SnO2", "defect": "Mo on a site of Sn", "symbol": "Mo_Sn", "charge": 0, "spin_S": "1", "method": "Every coupling is calculated by DFT, and not measured, in the plane-wave PAW program VASP 6.6.1 (a patched build), with the tensors as in Szász, Hornos, Marsman and Gali (Phys. Rev. B 88, 075202). Each is under its method's name: the screened hybrid HSE06; DD-PBE0, an unscreened hybrid with a share of 1/ε∞ = 0.243 of exact exchange (with ε∞ from r²SCAN in our DFT code); the meta-GGA r²SCAN; or the GGA PBEsol. With less exact exchange a trapped carrier tends to spread further. The cell has 120 sites, on r²SCAN's lattice from our DFT code, with one mean-value k-point, a cutoff of 400 eV and the PAW files Mo_sv_GW, O and Sn_d_GW. The starting structure and the spin came from an earlier search over sites, shapes and spins, in r²SCAN and HSE06 in our DFT code. HSE06 relaxed it at that spin, aiming at forces under 0.05 eV/Å. Each method was then made self-consistent at that one structure and spin, from HSE06's orbitals. To show the one k-point's error, which is probably smaller in the hybrids, PBEsol was also run on a 2×2×2 Monkhorst–Pack mesh. The contact term includes VASP's perturbative term for the core's polarisation at Mo and O, which VASP finds with a GGA's potential in every method. It leaves out the frozen core's polarisation at Sn. No zero-field splitting is given, since this method can't give one for spins on heavier atoms or on separate anions. The calculation is scalar-relativistic, with no spin–orbit coupling, and so has no g shift and no orbital term. It has no vibrations either. Nuclear spins, moments and abundances are from EasySpin's table, after Stone (IAEA INDC(NDS)-0658 and 0650).", "lab_check": "For transition-metal guests' own nuclei, the method missed its check against 28 measured couplings: HSE06's median error in a coupling's size was 39%, with 8 within 30%. DD-PBE0's was 39%, r²SCAN's 51% and PBEsol's 48%. Even the 16 d³ and d⁵ ions of V to Fe, which have little orbital moment, were all too small in size in HSE06, by 30 to 57%. The 5 d⁷ and d⁸ ions of Co, Ni and Cu, whose orbital term is left out, were all too large, by 15 to 216%. For nuclei other than transition-metal guests' own, the method passed its check against 73 measured couplings of 45 centres: HSE06's median error in a coupling's size was 7%, with 65 within 30%. DD-PBE0's was 7%, r²SCAN's 10% and PBEsol's 19%. HSE06's median error in 16 measured quadrupole couplings' sizes was 8%, and 58 of 71 centres had the point group of their source's model. Signs weren't checked, and many of the measured values were read from abstracts or from others' tables. Another 8 measured centres have no finished calculation.", "known_error": "In tests in HSE06 on a few centres, the largest coupling of the atom with the most spin changed by up to 7% in a cell twice as large (5 centres, in SiC, AlN, Si₃N₄ and HfO₂), by up to 3% with a higher cutoff and finer grids (9 centres), and by under 1% when relaxed further (10). In the first two of those tests, weaker couplings changed by up to 11% and 6%. All of those were at the Γ point. For five more centres in smaller cells of InGaZnO₄, In₂O₃ and ZnO, three of them at a mean-value point, the higher cutoff and finer grids changed none by over 4%. In narrower gaps the spin reaches further, and the errors are larger: for Se⁺ in Si, in PBEsol, 512 sites on a mesh changed the nearest Si's coupling by about 20%, and a weaker one by over a factor of two. Each PAW file was tested on a few small radicals or free ions, against all-electron X2C in PySCF in the same functional, with the coupling's operator by our own code. Each isotope below has VASP's error in a for the worst test with s-like spin, and for the worst with pure p or d spin, whose a comes from polarisation alone, where there was such a test. Those errors are percentages of the all-electron HSE06 value, and a positive one lies on the side away from zero. With p or d spin, much of r²SCAN's and PBEsol's difference from HSE06 in a is this error in the core's treatment, so b and the atoms' spins compare the functionals more fairly. The field gradients weren't tested in that way. Quadrupole couplings of B, Zn, Ga, Ge and In may be somewhat off. Searching 47 defects again, with three times the random moves, found a state that was over 0.1 eV lower at 5 of their 154 stable charges (3%), all in oxides.", "definitions": "Couplings are for H = S·A·I, with the state's whole spin S, and include the sign of the isotope's magnetic moment. The isotropic part a is the contact term. The axial part b is half of the dipolar principal value of largest size, so an axial tensor has a + 2b along its axis and a − b across it. At g = 2, 28.0 MHz splits a line by 1 mT. Vzz is the electric field gradient's principal value of largest size, and η is |Vxx − Vyy|/|Vzz|. In the methods other than HSE06, b and Vzz are from the principal values whose axes lie nearest to HSE06's. An atom's spin is the net spin, in electrons, of all the space that is nearer to it than to any other atom, so a vacancy's is shared among its neighbours. The parts by angular momentum are those within its PAW sphere, which misses much of a diffuse orbital and can take in some of a neighbour's. Places are in Å from the defect's middle. They and the axes are in the Cartesian frame of the primitive cell below. A small v is a vacancy.", "notes": ["In PBEsol and PBEsol on the mesh a level is partly filled, or a filled one lies above an empty one, so there the state isn't a gapped ground state at this spin.", "Spin lies in the d shell of Mo. Except in high-spin d⁵ and octahedral d³, the missing orbital term can change its couplings by up to a factor of three, or even their sign."], "structure_in_HSE06": {"in_words": "One Mo lies on a 6-fold site of Sn, with 6 O at 2.01 to 2.06 Å.", "atoms_as_element_x_y_z_spin": ["Mo 0.00 0.00 0.00 1.62", "O -1.42 -1.42 0.00 0.02", "O 1.42 1.42 0.00 0.02", "O -0.91 0.91 -1.57 0.05", "O 0.91 -0.91 1.57 0.05", "O 0.92 -0.92 -1.60 0.06", "O -0.92 0.92 1.60 0.06"]}, "spin_on_all_atoms_by_element": {"HSE06": {"Mo": 1.62, "O": 0.32, "Sn": 0.06}, "DD-PBE0": {"Mo": 1.62, "O": 0.32, "Sn": 0.06}, "r²SCAN": {"Mo": 1.59, "O": 0.33, "Sn": 0.08}, "PBEsol": {"Mo": 1.29, "O": 0.49, "Sn": 0.21}, "PBEsol on the mesh": {"Mo": 1.23, "O": 0.52, "Sn": 0.26}}, "isotopes": {"⁹⁵Mo": {"I": "5/2", "γ/2π_MHz/T": -2.788, "Q_barn": -0.022, "natural_abundance_percent": 15.92, "tests_on_radicals": {"with pure d spin": {"all_electron_a_in_HSE06_MHz": 182, "VASP's_error_percent": {"HSE06": -7, "r²SCAN": -14, "PBEsol": -7}}}}, "¹¹⁹Sn": {"I": "1/2", "γ/2π_MHz/T": -15.966, "natural_abundance_percent": 8.59, "tests_on_radicals": {"with s-like spin": {"all_electron_a_in_HSE06_MHz": -4108, "VASP's_error_percent": {"HSE06": -2, "r²SCAN": -3, "PBEsol": 4}}, "with pure p spin": {"all_electron_a_in_HSE06_MHz": -1134, "VASP's_error_percent": {"HSE06": -9, "r²SCAN": -22, "PBEsol": 8}}, "VASP's_error_in_b_in_HSE06_percent": 0}}, "¹⁷O": {"I": "5/2", "γ/2π_MHz/T": -5.774, "Q_barn": -0.0256, "natural_abundance_percent": 0.038, "tests_on_radicals": {"with s-like spin": {"all_electron_a_in_HSE06_MHz": -275, "VASP's_error_percent": {"HSE06": 3, "r²SCAN": 15, "PBEsol": 6}}, "with pure p spin": {"all_electron_a_in_HSE06_MHz": -58.8, "VASP's_error_percent": {"HSE06": 5, "r²SCAN": 69, "PBEsol": 19}}, "VASP's_error_in_b_in_HSE06_percent": 2}}}, "about_the_shells": "No symmetry was imposed on the runs. The approximate point group has those of the crystal's operations that keep the nearby atoms within 0.07 Å (0.2 Å in a flexible network, if its bonds match), and the main spins and their couplings within 15%, in HSE06 or on a mesh if one was run. Spins and tensors are averaged over it, since the supercell and its k-point often have less symmetry than the defect. Where they split like nuclei by more than that, the group found is too low. A shell is the nuclei of one element that lie about as far from the defect's middle and whose principal values match within about 5% of the largest, by symmetry or by chance. Its values are their mean, and its place, neighbours and axis are those of one of them. Only the defect's own atoms, those with the most spin and the most strongly coupled are given, and none that lies nearly as close to the defect's image in the next cell. The values are for one frozen structure, whose spin can be gathered on fewer atoms than ESR finds. A real centre that hops or tunnels between like distortions shows their average, and one on another of the host's sites may differ.", "approximate_point_group": "C2h", "shells": [{"nucleus": "⁹⁵Mo", "count": 1, "role": "the defect's own and the one with the most spin in HSE06", "place_Å": "0.00 0.00 0.00", "neighbours": "6 O at 2.01 to 2.06 Å", "spin_on_each_atom": {"HSE06": 1.619, "DD-PBE0": 1.616, "r²SCAN": 1.588, "PBEsol": 1.295, "PBEsol on the mesh": 1.225}, "spin_in_its_sphere_in_HSE06": {"s": 0.008, "p": -0.001, "d": 1.49, "f": 0.002}, "isotropic_a_MHz": {"HSE06": 78.3, "DD-PBE0": 81.0, "r²SCAN": 70.7}, "core's_part_of_a_in_HSE06_MHz": 18.1, "axial_b_MHz": {"HSE06": -14.4, "DD-PBE0": -14.4, "r²SCAN": -13.0, "PBEsol": -11.1, "PBEsol on the mesh": -10.3}, "principal_values_in_HSE06_MHz": [93.4, 92.1, 49.5], "axis_of_b_in_HSE06": "-0.18 0.18 0.97", "quadrupole_coupling_eQVzz/h_MHz": {"HSE06": 9.18, "DD-PBE0": 9.15, "r²SCAN": 8.44, "PBEsol": 6.97, "PBEsol on the mesh": 6.49}, "η_in_HSE06": 0.66}, {"nucleus": "¹¹⁹Sn", "count": 2, "place_Å": "0.00 0.01 3.20", "from_the_nearest_atom_with_the_most_spin_Å": 3.2, "neighbours": "6 O at 2.06 to 2.08 Å", "spin_on_each_atom": {"HSE06": 0.014, "DD-PBE0": 0.014, "r²SCAN": 0.016, "PBEsol": 0.021, "PBEsol on the mesh": 0.021}, "spin_in_its_sphere_in_HSE06": {"s": 0.016, "p": 0.005, "d": 0.001, "f": 0.001}, "isotropic_a_MHz": {"HSE06": -380, "DD-PBE0": -381, "r²SCAN": -491, "PBEsol": -619, "PBEsol on the mesh": -637}, "axial_b_MHz": {"HSE06": -4.91, "DD-PBE0": -4.94, "r²SCAN": -4.59, "PBEsol": -5.61, "PBEsol on the mesh": -5.41}, "principal_values_in_HSE06_MHz": [-389, -375, -375], "axis_of_b_in_HSE06": "-0.04 0.04 1.00"}, {"nucleus": "¹¹⁹Sn", "count": 4, "place_Å": "2.37 2.37 -1.60", "from_the_nearest_atom_with_the_most_spin_Å": 3.72, "neighbours": "6 O at 2.06 to 2.09 Å", "spin_on_each_atom": {"HSE06": 0.005, "DD-PBE0": 0.005, "r²SCAN": 0.006, "PBEsol": 0.008, "PBEsol on the mesh": 0.009}, "spin_in_its_sphere_in_HSE06": {"s": 0.004, "p": 0.003, "d": 0.001}, "isotropic_a_MHz": {"HSE06": -102, "DD-PBE0": -102, "r²SCAN": -154, "PBEsol": -241, "PBEsol on the mesh": -253}, "axial_b_MHz": {"HSE06": -3.51, "DD-PBE0": -3.53, "r²SCAN": -3.61, "PBEsol": -2.55, "PBEsol on the mesh": -2.12}, "principal_values_in_HSE06_MHz": [-109, -98.5, -98.4], "axis_of_b_in_HSE06": "-0.51 -0.60 0.61"}, {"nucleus": "¹¹⁹Sn", "count": 2, "place_Å": "2.37 -2.37 1.60", "from_the_nearest_atom_with_the_most_spin_Å": 3.72, "neighbours": "6 O at 2.06 to 2.07 Å", "spin_on_each_atom": {"HSE06": 0.004, "DD-PBE0": 0.004, "r²SCAN": 0.004, "PBEsol": 0.008, "PBEsol on the mesh": 0.009}, "spin_in_its_sphere_in_HSE06": {"s": 0.004, "p": 0.002, "d": 0.001}, "isotropic_a_MHz": {"HSE06": -84.0, "DD-PBE0": -84.4, "r²SCAN": -113, "PBEsol": -222, "PBEsol on the mesh": -271}, "axial_b_MHz": {"HSE06": -2.29, "DD-PBE0": -2.31, "r²SCAN": -2.31, "PBEsol": -2.51, "PBEsol on the mesh": -2.63}, "principal_values_in_HSE06_MHz": [-88.6, -81.7, -81.7], "axis_of_b_in_HSE06": "-0.70 0.70 -0.16"}, {"nucleus": "¹¹⁹Sn", "count": 2, "place_Å": "-2.37 2.37 1.60", "from_the_nearest_atom_with_the_most_spin_Å": 3.72, "neighbours": "6 O at 2.05 to 2.07 Å", "spin_on_each_atom": {"HSE06": 0.003, "DD-PBE0": 0.003, "r²SCAN": 0.004, "PBEsol": 0.007, "PBEsol on the mesh": 0.009}, "spin_in_its_sphere_in_HSE06": {"s": 0.003, "p": 0.001, "d": 0.001}, "isotropic_a_MHz": {"HSE06": -71.5, "DD-PBE0": -71.8, "r²SCAN": -94.8, "PBEsol": -203, "PBEsol on the mesh": -255}, "axial_b_MHz": {"HSE06": -1.79, "DD-PBE0": -1.8, "r²SCAN": -1.78, "PBEsol": -1.96, "PBEsol on the mesh": -2.08}, "principal_values_in_HSE06_MHz": [-75.0, -69.9, -69.5], "axis_of_b_in_HSE06": "-0.69 0.69 0.18"}, {"nucleus": "¹⁷O", "count": 2, "place_Å": "1.42 1.42 0.00", "from_the_nearest_atom_with_the_most_spin_Å": 2.01, "neighbours": "1 Mo at 2.01 Å and 2 Sn at 2.09 Å", "spin_on_each_atom": {"HSE06": 0.019, "DD-PBE0": 0.019, "r²SCAN": 0.017, "PBEsol": 0.012, "PBEsol on the mesh": 0.01}, "spin_in_its_sphere_in_HSE06": {"s": -0.001, "p": -0.014}, "isotropic_a_MHz": {"HSE06": 3.92, "DD-PBE0": 3.82, "r²SCAN": 1.85, "PBEsol": -0.64, "PBEsol on the mesh": -1.34}, "core's_part_of_a_in_HSE06_MHz": -1.02, "axial_b_MHz": {"HSE06": 1.71, "DD-PBE0": 1.7, "r²SCAN": 1.76, "PBEsol": 1.45, "PBEsol on the mesh": 1.36}, "principal_values_in_HSE06_MHz": [7.35, 3.65, 0.75], "quadrupole_coupling_eQVzz/h_MHz": {"HSE06": 4.34, "DD-PBE0": 4.31, "r²SCAN": 4.01, "PBEsol": 3.87, "PBEsol on the mesh": 3.81}, "η_in_HSE06": 0.14}, {"nucleus": "¹⁷O", "count": 2, "place_Å": "-0.92 0.92 1.60", "from_the_nearest_atom_with_the_most_spin_Å": 2.06, "neighbours": "2 Sn at 2.05 to 2.06 Å and 1 Mo at 2.06 Å", "spin_on_each_atom": {"HSE06": 0.065, "DD-PBE0": 0.065, "r²SCAN": 0.067, "PBEsol": 0.057, "PBEsol on the mesh": 0.053}, "spin_in_its_sphere_in_HSE06": {"p": 0.018}, "isotropic_a_MHz": {"HSE06": 1.15, "DD-PBE0": 1.1, "r²SCAN": -2.7, "PBEsol": -0.89, "PBEsol on the mesh": -2.0}, "core's_part_of_a_in_HSE06_MHz": 1.75, "axial_b_MHz": {"HSE06": -2.47, "DD-PBE0": -2.46, "r²SCAN": -2.31, "PBEsol": -1.25, "PBEsol on the mesh": -0.95}, "principal_values_in_HSE06_MHz": [5.18, -3.78, 2.07], "axis_of_b_in_HSE06": "0.71 0.71 0.00", "quadrupole_coupling_eQVzz/h_MHz": {"HSE06": 5.68, "DD-PBE0": 5.65, "r²SCAN": 5.35, "PBEsol": 4.73, "PBEsol on the mesh": 4.54}, "η_in_HSE06": 0.4}, {"nucleus": "¹⁷O", "count": 2, "place_Å": "0.91 -0.91 1.57", "from_the_nearest_atom_with_the_most_spin_Å": 2.03, "neighbours": "1 Mo at 2.03 Å and 2 Sn at 2.07 to 2.08 Å", "spin_on_each_atom": {"HSE06": 0.046, "DD-PBE0": 0.047, "r²SCAN": 0.046, "PBEsol": 0.048, "PBEsol on the mesh": 0.044}, "spin_in_its_sphere_in_HSE06": {"s": -0.001, "p": 0.004}, "isotropic_a_MHz": {"HSE06": 2.03, "DD-PBE0": 1.95, "r²SCAN": -1.03, "PBEsol": -0.5, "PBEsol on the mesh": -1.67}, "core's_part_of_a_in_HSE06_MHz": 0.54, "axial_b_MHz": {"HSE06": 1.2, "DD-PBE0": 1.2, "r²SCAN": 0.96, "PBEsol": 0.92, "PBEsol on the mesh": 0.86}, "principal_values_in_HSE06_MHz": [4.43, 0.96, 0.71], "axis_of_b_in_HSE06": "0.36 -0.36 0.86", "quadrupole_coupling_eQVzz/h_MHz": {"HSE06": 4.9, "DD-PBE0": 4.88, "r²SCAN": 4.57, "PBEsol": 4.16, "PBEsol on the mesh": 3.99}, "η_in_HSE06": 0.42}], "agreement_between_methods": {"about": "Each is against HSE06. The overlap is 1 − Σ|s − s′|/Σ(|s| + |s′|) over all atoms, and is 1 where their spins are the same. The counts and the mean are over the shells above that have a principal value of 5 MHz or more in HSE06, and the mean is of the changes' sizes, in the principal value whose axis lies nearest to that of HSE06's largest. DD-PBE0 has nearly HSE06's share of exact exchange in this host, so their agreement is little test.", "DD-PBE0": {"overlap_of_the_atoms'_spins": 1.0, "shells_with_the_same_sign_of_a": "7 of 7", "same_strongest_shell": true, "mean_change_in_the_largest_principal_value_percent": 1}, "r²SCAN": {"overlap_of_the_atoms'_spins": 0.98, "shells_with_the_same_sign_of_a": "6 of 7", "same_strongest_shell": true, "mean_change_in_the_largest_principal_value_percent": 38}, "PBEsol": {"overlap_of_the_atoms'_spins": 0.82, "shells_with_the_same_sign_of_a": "5 of 7", "same_strongest_shell": true, "mean_change_in_the_largest_principal_value_percent": 99}}, "host_crystal": {"space_group": "P4_2/mnm", "primitive_cell_Å": ["0.0000 0.0000 3.2007", "4.7596 0.0000 0.0000", "0.0000 4.7596 0.0000"], "supercell_matrix": [[-2, 2, -1], [2, -1, -2], [-2, -2, 1]], "nearest_image_Å": 12.4}, "run_times": ["a rough start in PBEsol or PBEsol+U, an HSE06 relaxation, and the couplings in HSE06 and then in the three other methods, and in PBEsol on a mesh, in VASP (120 atoms): 20,900 s on 16 vCPUs (Intel Xeon)."]}